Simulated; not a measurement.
{"formula": "Rb(H2SO4)(HSO4)", "space_group": "P2_1/c", "property": "relaxed structure and formation energy", "method": {"name": "r²SCAN", "program": "dft", "known_error": "On oxides and halides in our tests, it missed measured formation enthalpies by 0.07 eV per atom and volumes by 1% on average. Its competing phases and elements may have used any of our builds. Put on one zero, their energies agreed within 0.13 meV per atom in nine of ten, but about one magnetic run in fifty ended in another state."}, "notes": ["A learned potential took the relaxation's first steps, and DFT finished it. No distortion of lower symmetry was looked for, except any that an order of spins or orbitals brings, so the crystal may be unstable against one.", "The hull is built from a list of measured and predicted phases of these elements, in the same method. Most of those were relaxed by a learned potential and then loosely by DFT, which in a few left the potential's cell as it was.", "The formation energy leaves out zero-point energy, which matters with so much hydrogen.", "A label such as H1 counts that element's sites, in the structure's order.", "The formation energy is relative to bcc Rb, H₂ molecules, orthorhombic S₈ and O₂ molecules.", "Our list of phases has no other structure of this formula, so none was compared.", "The gap in r²SCAN is typically 20 to 30% too narrow, by our tests."], "structure": {"cell": {"a": 7.361, "b": 12.419, "c": 7.914, "beta": 93.5}, "sites": [["Rb", "4e", 0.218, 0.0609, 0.1634], ["H", "4e", 0.1055, 0.7455, 0.6003], ["H", "4e", 0.33, 0.544, 0.113], ["H", "4e", 0.4747, 0.6549, 0.7574], ["S", "4e", 0.2466, 0.1124, 0.6792], ["S", "4e", 0.2526, 0.6984, 0.3222], ["O", "4e", 0.1056, 0.0734, 0.7804], ["O", "4e", 0.0861, 0.699, 0.1894], ["O", "4e", 0.178, 0.6526, 0.4728], ["O", "4e", 0.218, 0.2085, 0.5819], ["O", "4e", 0.2975, 0.0244, 0.5492], ["O", "4e", 0.3129, 0.69, 0.8477], ["O", "4e", 0.3942, 0.6316, 0.2538], ["O", "4e", 0.418, 0.122, 0.8023]], "relaxed_in": "r²SCAN", "before_relaxation": {"source": "a calculated one from the Materials Project", "space_group": "P2_1/c", "cell": {"a": 7.514, "b": 12.65, "c": 8.01, "beta": 92.17}, "sites": [["Rb", "4e", 0.2152, 0.0667, 0.1575], ["H", "4e", 0.1186, 0.7463, 0.6198], ["H", "4e", 0.3308, 0.544, 0.1089], ["H", "4e", 0.487, 0.6604, 0.7727], ["S", "4e", 0.2383, 0.1111, 0.6677], ["S", "4e", 0.2657, 0.6946, 0.3358], ["O", "4e", 0.0982, 0.0729, 0.7699], ["O", "4e", 0.0988, 0.6991, 0.2094], ["O", "4e", 0.1921, 0.6526, 0.4893], ["O", "4e", 0.2072, 0.203, 0.5645], ["O", "4e", 0.296, 0.0218, 0.542], ["O", "4e", 0.3326, 0.6963, 0.8584], ["O", "4e", 0.3978, 0.6244, 0.2628], ["O", "4e", 0.4043, 0.1263, 0.7883]]}}, "values": {"formation_energy_eV_per_atom": -1.444, "energy_above_hull_meV_per_atom": 0, "cohesive_energy_eV_per_atom": 4.04, "band_gap_eV": 6.58, "gap_is_direct": false, "least_direct_gap_eV": 6.6, "density_g_per_cm3": 2.58, "volume_Å3_per_atom": 12.89, "magnetic_order": "none", "dimensions_of_bonding": 3, "is_polar": false, "nearest_neighbours_Å": {"H–O": 1.0, "S–O": 1.43, "Rb–O": 2.93}, "neighbours": {"Rb": "11 O at 2.93 to 3.51 Å [1 more O at 3.79 Å]", "H1 and H2": "1 O at 1.00 to 1.01 Å, facing 1 O at 1.61 to 1.64 Å (O–H···O 165 to 169°)", "H3": "1 O at 1.03 Å, facing 1 O at 1.49 Å (O–H···O 174°)", "S1 and S2": "4 O at 1.43 to 1.56 Å", "O1 and O3": "1 S at 1.43 to 1.46 Å and 2 Rb at 2.96 to 3.25 Å", "O2 and O5": "1 H at 1.00 to 1.01 Å, 1 S at 1.56 Å and 1 Rb at 3.10 to 3.11 Å", "O4 and O7": "1 S at 1.43 to 1.46 Å and 1 Rb at 2.93 to 3.02 Å", "O6": "1 S at 1.47 Å and 1 Rb at 3.49 Å", "O8": "1 H at 1.03 Å, 1 S at 1.55 Å and 2 Rb at 3.38 and 3.51 Å"}, "shortest_distances_of_other_pairs_Å": {"Rb–S": 3.87}, "lowest_mixture_of_other_formulas": [{"formula": "RbHS2O7", "space_group": "P2_1/c", "share_of_atoms": 0.393, "formation_energy_eV_per_atom": -1.516, "structure_is_from": "the Materials Project"}, {"formula": "(H3O)HSO4", "space_group": "P2_1/c", "share_of_atoms": 0.357, "formation_energy_eV_per_atom": -1.178, "structure_is_from": "the Materials Project"}, {"formula": "RbHSO4", "space_group": "Pc", "share_of_atoms": 0.25, "formation_energy_eV_per_atom": -1.665, "structure_is_from": "the Materials Project"}], "energy_above_that_mixture_meV_per_atom": -12}, "notes_on_the_results": {"notes": ["The relaxed crystal is itself among the listed phases, one from the Materials Project, and the Materials Project or the COD lists a sample in its space group.", "No moments survive from a start with parallel spins.", "The band gap is indirect, from a point near k = (0.05, 0, 0.32) to Γ. At their nearest, the two edges' k-points lie 0.26 Å⁻¹ apart. The least direct gap lies at Γ. Here k is in the reciprocal axes of the conventional cell."]}, "run_times": {"relaxation_and_ground_state": ["The learned potential PET-MAD, first guess at the structure, which DFT may not use (56 atoms): 41 s on 4 vCPUs (AMD EPYC).", "r²SCAN single point, 2 runs (56 atoms): 18 s (16 k-points, spin-polarised) and 23 s (60 k-points) on 16 vCPUs (AMD EPYC).", "r²SCAN relaxation (56 atoms, 16 k-points, 10 steps): 23 s on 16 vCPUs (AMD EPYC).", "r²SCAN single point with band energies, 2 runs (56 atoms, 16 k-points): 17 s (bands at 15 k-points) and 42 s (bands at 47 k-points) on 16 vCPUs (AMD EPYC).", "Together these used 36 vCPU-minutes."]}}